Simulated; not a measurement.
{"formula": "Ba2MnSi2O7", "space_group": "C2/c", "property": "surface energy and band edges", "of": {"face": "(0 0 1)", "terminations": ["MnO, with O at 0.11 Å beneath it as cut", "O, with SiO at 0.81 Å, O at 1.60 Å and Ba at 1.69 Å beneath it as cut"]}, "method": {"name": "r²SCAN+U (U = 1.7 eV on Mn) on a slab", "program": "dft"}, "notes": ["The cut parts a slightly buckled plane of atoms, and a face that ends in the whole plane can have very different values.", "The cut breaks 10.9 Ba–O (2.84 to 2.98 Å), 4.4 Mn–O (2.03 to 2.05 Å) and 2.2 Si–O (1.67 Å) bonds per nm², for the two new faces together.", "The slab's two sides differ, so its energy and stress are their means, and any pair of numbers is in the order of the terminations.", "With a U, the d or f electrons at a face may have several states, and no other was sought.", "The slab is bare and stoichiometric. A learned potential (PET-OMat) chose its cut and starting positions, from which r²SCAN+U relaxed it, with its middle held.", "The remaining notes are on the crystal's structure and ground state.", "In our tests on oxides of divalent Mn or Ni, the gap in r²SCAN with a U was mostly too narrow, by up to 1.8 eV.", "r²SCAN+U can choose the wrong magnetic order, or give one to a crystal that really has none."], "caution": "Some of these results are doubtful; see the notes after them.", "values": {"mean_surface_energy_J_per_m2": null, "ionisation_energy_eV": null, "electron_affinity_eV": null}, "structure": {"cell": {"a": 8.539, "b": 10.72, "c": 8.626, "beta": 111.48}, "sites": [["Ba", "8f", 0.2255, 0.0419, 0.4739], ["Mn", "4e", 0, 0.7387, 0.25], ["Si", "8f", 0.113, 0.2848, 0.1398], ["O", "4e", 0, 0.3339, 0.25], ["O", "8f", 0.0269, 0.3558, 0.962], ["O", "8f", 0.1113, 0.1348, 0.1329], ["O", "8f", 0.2026, 0.153, 0.7633]], "relaxed_in": "r²SCAN+U (U = 1.7 eV on Mn)", "starting_structure": "a calculated one from the Open Quantum Materials Database", "slab": {"atoms": 72, "thickness_A": 24.1, "surface_cell": {"a": 6.85, "b": 6.85, "gamma": 102.9}}}, "ground_state": {"method": "r²SCAN+U", "program": "dft", "energy_above_hull_meV_per_atom": 7, "magnetic_order": "antiferromagnetic"}, "notes_on_the_results": {"notes": ["More than 3.5 Å below the face, neighbouring atoms move 1.4 Å against each other as the slab relaxes, so it may no longer be a piece of this crystal. So its figures are unreliable, and none is given as a value.", "The remaining notes are on the crystal's structure and ground state.", "The crystal lies 7 meV per atom above another structure of this formula, one from OQMD in space group P-42_1m."], "on_the_method": {"known_error": "None applies, since it gives no value."}}, "run_times": {"this_property": ["The learned potential PET-OMat, first guess at the structure, which DFT may not use (24 atoms): 8 s on 4 vCPUs (AMD EPYC).", "The learned potential PET-OMat, screening and relaxations of candidate slabs, 4 runs: from 2.4 min (at most 96 atoms, 1 face) to 10 min (at most 96 atoms, 12 faces) on 16 vCPUs (AMD EPYC), summing to 21 min.", "r²SCAN+U relaxation in a fixed cell, 7 runs (spin-polarised, cell with vacuum): from 43 s (48 atoms, 4 k-points, 5 steps) to 5.9 min (72 atoms, 9 k-points, 16 steps) on 16 vCPUs (Intel Xeon), summing to 17 min.", "r²SCAN+U single point, 13 runs (spin-polarised): from 25 s (48 atoms, 4 k-points, cell with vacuum) to 3.3 min (96 atoms, 6 k-points, cell with vacuum) on 16 vCPUs, summing to 15 min.", "r²SCAN+U single point (24 atoms, 3×3×3 k-mesh, spin-polarised): 42 s on 4 vCPUs (Intel Xeon).", "r²SCAN+U single point with band energies, 4 runs (spin-polarised): from 27 s (24 atoms, 3×3×3 k-mesh, bands at 1 k-point) to 3.9 min (72 atoms, 9 k-points, bands at 20 k-points, cell with vacuum) on 16 vCPUs, summing to 9.4 min.", "r²SCAN+U single point with band energies (24 atoms, 18 k-points, bands at 1 k-point, spin-polarised): 49 s on 4 vCPUs (Intel Xeon).", "HSE06 single point with band energies (24 atoms, 18 k-points, bands at 1 k-point, spin-polarised): 56 s on 16 vCPUs (Intel Xeon).", "HSE06 single point, 2 runs (48 atoms, 4 k-points, spin-polarised, cell with vacuum): 2.4 to 3.8 min each on 16 vCPUs (Intel Xeon).", "Together these used 19 vCPU-hours.", "These runs were for 4 cuts of its faces together."]}}